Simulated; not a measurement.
{"series": "Exchange of X in MoX4 with SiH4, giving the hydride and SiH3–X, in the gas", "what_changes": "the ligand X", "about": "These values are gathered from the members' own records, and the series may have further members that aren't given here. A pair of members is compared in the methods that have both. The methods disagree on it if two put it in opposite orders, each by more than any stated margin, and it's otherwise too close to tell if one is within that margin. Signs are counted likewise. A percentage is null where the mean size is within the margin. Agreement between methods doesn't show that they're right.", "quantities": [{"quantity": "the reaction's enthalpy at 298 K, in kJ/mol", "methods_and_checks": ["Single points, in Gaussian bases, on PBE0-D3(BJ) structures, with shared vibrational and spin–orbit terms. CCSD(T) is in a triple-zeta basis, with MP2's correction to quadruple zeta. A member may never have been made. The check that follows covers only the members that are marked as within it. On 30 measured exchange enthalpies (nearly all the mean, per ligand, of replacing all of a centre's halides, methyls or hydrides with HF or water), ωB97M-V is off by a mean of 5 kJ/mol (11%), and passes the marks that were set beforehand."], "members": [{"member": "MoF4 (X = F)", "ωB97M-V": -47.6, "PBE0-D3(BJ)": -40.0, "r²SCAN-D4": -37.7, "ωB97M(2)": -40.9, "CCSD(T)": -59.1}, {"member": "MoCl4 (X = Cl)", "ωB97M-V": 14.0, "PBE0-D3(BJ)": 24.1, "r²SCAN-D4": 31.0, "ωB97M(2)": 25.4, "CCSD(T)": 15.1}, {"member": "MoBr4 (X = Br)", "ωB97M-V": 28.1, "PBE0-D3(BJ)": 38.8, "r²SCAN-D4": 45.7, "ωB97M(2)": 44.5, "CCSD(T)": 33.7}, {"member": "MoI4 (X = I)", "ωB97M-V": 46.7, "PBE0-D3(BJ)": 58.0, "r²SCAN-D4": 63.7, "ωB97M(2)": 71.1, "CCSD(T)": 58.5}, {"member": "Mo(NMe2)4 (X = NMe2, dimethylamido)", "note": "The methods disagree on the spin of MoH(NMe2)3: the singlet is lower in ωB97M(2). Every value is for the triplet.", "ωB97M-V": 39.4, "PBE0-D3(BJ)": 36.0, "r²SCAN-D4": 34.2, "ωB97M(2)": 61.6, "CCSD(T)": 50.1}], "agreement": {"margin": 4.0, "all methods": {"on_each_member's_sign": {"agree": 5, "disagree": 0}, "on_each_pair's_order": {"agree": 8, "disagree": 1, "too_close_to_tell": 1}}, "PBE0-D3(BJ) against ωB97M-V": {"on_each_member's_sign": {"agree": 5, "disagree": 0}, "on_each_pair's_order": {"agree": 9, "disagree": 0, "too_close_to_tell": 1}, "mean_difference": 7.26, "mean_absolute_difference_as_percent_of_the_mean_size": 24.5, "mean_absolute_difference_in_changes_between_members_as_percent_of_their_mean_size": 15.2}, "r²SCAN-D4 against ωB97M-V": {"on_each_member's_sign": {"agree": 5, "disagree": 0}, "on_each_pair's_order": {"agree": 8, "disagree": 1, "too_close_to_tell": 1}, "mean_difference": 11.3, "mean_absolute_difference_as_percent_of_the_mean_size": 37.9, "mean_absolute_difference_in_changes_between_members_as_percent_of_their_mean_size": 24.6}, "ωB97M(2) against ωB97M-V": {"on_each_member's_sign": {"agree": 5, "disagree": 0}, "on_each_pair's_order": {"agree": 10, "disagree": 0}, "mean_difference": 16.2, "mean_absolute_difference_as_percent_of_the_mean_size": 46.1, "mean_absolute_difference_in_changes_between_members_as_percent_of_their_mean_size": 21.6}, "CCSD(T) against ωB97M-V": {"on_each_member's_sign": {"agree": 5, "disagree": 0}, "on_each_pair's_order": {"agree": 10, "disagree": 0}, "mean_difference": 3.54, "mean_absolute_difference_as_percent_of_the_mean_size": 23.2, "mean_absolute_difference_in_changes_between_members_as_percent_of_their_mean_size": 26.3}}}, {"quantity": "the saddle point's enthalpy over the separate reactants at 298 K, in kJ/mol", "methods_and_checks": ["Single points, in Gaussian bases, on PBE0-D3(BJ) structures, with shared vibrational and spin–orbit terms. CCSD(T) is in a triple-zeta basis, with MP2's correction to quadruple zeta. A member may never have been made. The check that follows covers only the members that are marked as within it. A check on 9 measured activation energies (of β-hydride elimination from alkyls of B, Al and Ga, and of the decay of SiH4, Si2H6 and GeH4) missed its marks, as only 5 gave a saddle in PBE0. With ωB97M-V added for such saddles, 9 of the same cases give one, and ωB97M-V is off by a mean of 10 kJ/mol (6.3%), and most on Si2H6, whose saddle lies under its products. Its changes between like molecules are 83% off, and too few are clear for a verdict. Any complex of the two reactants isn't calculated here. Where a Lewis acid meets a base such as NH3 or H2O, the barrier from their complex can be higher by 100 kJ/mol or more."], "members": [{"member": "MoCl4 (X = Cl)", "note": "Oxidative addition followed by reductive elimination, a common path on a centre with d electrons to spare, wasn't searched.", "ωB97M-V": 94.3, "PBE0-D3(BJ)": 85.8, "r²SCAN-D4": 92.8, "ωB97M(2)": 96.4, "CCSD(T)": 95.4}, {"member": "MoBr4 (X = Br)", "note": "Oxidative addition followed by reductive elimination, a common path on a centre with d electrons to spare, wasn't searched.", "ωB97M-V": 94.3, "PBE0-D3(BJ)": 82.7, "r²SCAN-D4": 92.8, "ωB97M(2)": 97.0, "CCSD(T)": 94.1}, {"member": "MoI4 (X = I)", "note": "Oxidative addition followed by reductive elimination, a common path on a centre with d electrons to spare, wasn't searched.", "ωB97M-V": 85.1, "PBE0-D3(BJ)": 71.3, "r²SCAN-D4": 91.9, "ωB97M(2)": 89.0, "CCSD(T)": 86.3}], "agreement": {"margin": 4.0, "all methods": {"on_each_member's_sign": {"agree": 3, "disagree": 0}, "on_each_pair's_order": {"agree": 0, "disagree": 0, "too_close_to_tell": 3}}, "PBE0-D3(BJ) against ωB97M-V": {"on_each_member's_sign": {"agree": 3, "disagree": 0}, "on_each_pair's_order": {"agree": 2, "disagree": 0, "too_close_to_tell": 1}, "mean_difference": -11.3, "mean_absolute_difference_as_percent_of_the_mean_size": 12.4, "mean_absolute_difference_in_changes_between_members_as_percent_of_their_mean_size": 57.6}, "r²SCAN-D4 against ωB97M-V": {"on_each_member's_sign": {"agree": 3, "disagree": 0}, "on_each_pair's_order": {"agree": 0, "disagree": 0, "too_close_to_tell": 3}, "mean_difference": 1.27, "mean_absolute_difference_as_percent_of_the_mean_size": 3.6, "mean_absolute_difference_in_changes_between_members_as_percent_of_their_mean_size": 90.2}, "ωB97M(2) against ωB97M-V": {"on_each_member's_sign": {"agree": 3, "disagree": 0}, "on_each_pair's_order": {"agree": 2, "disagree": 0, "too_close_to_tell": 1}, "mean_difference": 2.9, "mean_absolute_difference_as_percent_of_the_mean_size": 3.2, "mean_absolute_difference_in_changes_between_members_as_percent_of_their_mean_size": 19.6}, "CCSD(T) against ωB97M-V": {"on_each_member's_sign": {"agree": 3, "disagree": 0}, "on_each_pair's_order": {"agree": 2, "disagree": 0, "too_close_to_tell": 1}, "mean_difference": 0.7, "mean_absolute_difference_as_percent_of_the_mean_size": 0.9, "mean_absolute_difference_in_changes_between_members_as_percent_of_their_mean_size": 15.2}}}]}